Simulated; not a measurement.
{"formula": "CsMgZnCl5", "space_group": "C2/c", "property": "electric field gradients and quadrupole couplings", "method": {"name": "r²SCAN+rVV10", "program": "dft", "known_error": "In our tests on 74 crystals, 83 quadrupole couplings of various elements lay typically 10% from the measured ones, and within 25% four times in five, though small ones can be far off."}, "notes": ["The gradients are for atoms at rest. Vzz is the tensor's principal value of largest size. A coupling is the size of eQVzz/h, for the isotope's tabulated quadrupole moment Q (Stone, IAEA, INDC(NDS)-0833, 2021). A site's number counts its element's sites in the structure's order.", "The remaining notes are on the crystal's structure and ground state.", "The gap of a halide in r²SCAN+rVV10 is typically 25 to 35% too narrow, by our tests."], "caution": "Some of these results are doubtful; see the notes after them.", "structure": {"cell": {"a": 8.82, "b": 11.745, "c": 9.09, "beta": 111.57}, "sites": [["Cs", "4e", 0, 0.3488, 0.25], ["Mg", "4a", 0, 0, 0], ["Zn", "4e", 0, 0.6944, 0.25], ["Cl", "4e", 0, 0.0624, 0.25], ["Cl", "8f", 0.1026, 0.196, 0.6027], ["Cl", "8f", 0.1965, 0.4131, 0.933]], "relaxed_in": "r²SCAN+rVV10", "starting_structure": "a calculated one from the Alexandria database"}, "values": {"sites": {"Cs": {"Vzz_1e21_V_per_m2": 6.92, "asymmetry": 0.16, "isotope": "133Cs", "quadrupole_coupling_size_MHz": 0.574, "highest_NQR_line_MHz": 0.123}, "Mg": {"Vzz_1e21_V_per_m2": -1.8, "asymmetry": 0.96, "isotope": "25Mg", "quadrupole_coupling_size_MHz": 8.64, "highest_NQR_line_MHz": 2.3}, "Zn": {"Vzz_1e21_V_per_m2": -0.97, "asymmetry": 0.57, "isotope": "67Zn", "quadrupole_coupling_size_MHz": 2.85, "highest_NQR_line_MHz": 0.81}, "Cl1": {"Vzz_1e21_V_per_m2": 8.81, "asymmetry": 0.15, "Vzz_axis": "along c", "isotope": "35Cl", "quadrupole_coupling_size_MHz": 17.4, "highest_NQR_line_MHz": 8.74}, "Cl2": {"Vzz_1e21_V_per_m2": 11.2, "asymmetry": 0.4, "Vzz_axis": "at 14° to its shortest bond (to Zn)", "isotope": "35Cl", "quadrupole_coupling_size_MHz": 22.2, "highest_NQR_line_MHz": 11.4}, "Cl3": {"Vzz_1e21_V_per_m2": 12.6, "asymmetry": 0.22, "Vzz_axis": "towards a neighbouring Zn", "isotope": "35Cl", "quadrupole_coupling_size_MHz": 24.9, "highest_NQR_line_MHz": 12.5}}}, "ground_state": {"method": "r²SCAN+rVV10", "program": "dft", "energy_above_hull_meV_per_atom": 46, "magnetic_order": "none"}, "notes_on_the_results": {"notes": ["By Löwdin's projections, Cl1's p orbital along the axis of Vzz holds 1.86 electrons, and the two across it 1.94 each on average; Cl2's p orbital along the axis of Vzz holds 1.81 electrons, and the two across it 1.91 each on average; Cl3's p orbital along the axis of Vzz holds 1.80 electrons, and the two across it 1.92 each on average. These counts move charge from anions to cations, so they compare only between sites with like neighbours, and to about 0.03 electron. In our tests an imbalance of under 0.2 electron followed the gradient poorly.", "Where the asymmetry is near 1, Vzz's sign and axis say little."]}, "run_times": {"this_property": ["r²SCAN+rVV10 single point with electric field gradients (16 atoms, 100 k-points): 17 s on 16 vCPUs (Intel Xeon).", "r²SCAN+rVV10 single point (16 atoms, 100 k-points): 23 s on 16 vCPUs (Intel Xeon).", "Together these used 11 vCPU-minutes."]}}